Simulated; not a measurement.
{"title": "Electromigration: the electrons' wind on Ru as it jumps into a vacancy of Ru2Si", "method": "Plane-wave PAW DFT, at 570 eV with a Fermi–Dirac smearing of 0.1 eV and no spin–orbit coupling, in a cell of 96 sites at the cold lattice. r²SCAN relaxed this named jump's ends, from shaken starts, and its path, by a nudged elastic band of five images that also tried three routes to the side, and searched its start and top for lower electronic states. Other routes through the crystal weren't searched here. On a spline through that band, and with no further relaxation, 11 images gave self-consistent Hamiltonians on 5×5×5 k-points, which the program projected on s, p and d orbitals on 2×2×2. The highest energy is that of a parabola through the top three. The wind is from our own script, and not from that program. It sets each Hamiltonian into the infinite crystal, solves for the scattered waves at the Fermi level (broadened by 0.06 eV) to all orders, fills them as a current would with one relaxation time for all, and sums their work on the atom and its yielding neighbours. Between images it interpolates the Hamiltonians by a cubic, and takes more points of that wherever the force peaks. PBEsol, RPBE and LAK take the same path, scaled to each one's own volume of the crystal, and start from the same spin state. This is a jump in the bulk, whereas atoms in a thin line mostly move along its boundaries and faces. LAK's energies aren't given.", "our tests": "From cells of 64 sites to ones of 108 or 125, r²SCAN's K changed by 1 to 11% for the own atoms of Al, Cu and Mo, by 9 µΩ·cm (over half of a value near zero) for Rh's, and by 40% for Ni in NiAl. From about 100 sites to twice as many, it changed by 7% for that jump and by 4% for one of Al in CuAl2. Twice as many images changed it by 2% or less for Mn in Cu and Nb in Al3Nb, by 3 and 12 µΩ·cm (17% and nearly all, of values near zero) for Ir in IrAl and Rh in RhSi, and by 6 to 48% for Co in Cu, Rh, Ir, W and Co2Si, whose electronic state seems to switch on the way. A band of 11 images changed it by at most 5% in five crooked jumps, and twice the broadening raised Mo's by 11%. On unrelaxed jumps in PBEsol, a rough second route through the program's own linear response gave the force at the top within about 15% in Cu and Al and 35% in Mo. The single relaxation time is untested, and matters most where electrons and holes nearly cancel.", "lab check": "This method missed its lab check. Against 14 firmly measured effective charges times resistivities, nearly all in noble or simple metals, the main method had the wrong sign in 1 (sodium, whose cold cell distorted), and erred by a factor of 1.7 on average, with a wrong sign counted as tenfold. Against 14 less certain ones it had the wrong sign in 4, and the factor was 3.3. In transition metals its sign was wrong in 3 of 4. Most measurements include the direct force, and laboratories differ severalfold. We found none for Ru, Mo, Rh, Ir, W or a compound.", "host": {"formula": "Ru2Si", "structure": "space group Pnma", "space group": "Pnma (62)", "a, b and c in r²SCAN, Å": [5.267, 4.006, 7.392]}, "jump": {"sites": "from the Ru site 4c (number 1) to the Ru site 4c (number 2)", "length, Å": 2.73, "in units of a, b and c": [0.15, 0.0, -0.35], "its path, in r²SCAN": "With its copies this jump leads only among a few sites, so it carries no matter by itself."}, "result": {"about": "K is the current's work over the whole jump, divided by the jump's length, the charge e and the current density. It's negative where the atom is pushed along the electrons' flow, towards the anode, and K over the metal's resistivity is the wind's part of this jump's effective charge Z*. The field's direct force isn't in it. An element's measured Z* combines all the jumps that carry it through the crystal, and a solute's also has the flow of vacancies around it.", "the wind's coefficient K, in µΩ·cm, for a current along the jump": {"r²SCAN": -34, "PBEsol": 1, "RPBE": -13, "LAK": -65}, "K with the Fermi level 0.05 eV lower and higher, in r²SCAN": [23, -71], "direction": "The direction is uncertain, as a value lies within 20 µΩ·cm of zero or changes sign with the Fermi level. K's real sign may be the opposite, since this method often had the wrong sign against the few, uncertain measurements in transition metals.", "K for other currents, over the jump's length in their direction, in r²SCAN": {"along c": -54}, "the size of its mean force at 10 MA/cm², in r²SCAN, eV/µm": 0.034, "the highest energy over the start, with no current, eV": {"r²SCAN": 2.17, "PBEsol": 2.17, "RPBE": 1.99}, "rates": {"about": "The common logarithm of (kT/h) exp(−E/kT), per second, for this jump once the vacancy is there, with the highest energy as E. The prefactor is assumed, so it may be a power of ten or two off. In our tests, larger cells changed such barriers by up to 7%, or by up to about 2.5 powers of ten at 105 °C.", "105 °C": {"r²SCAN": -16.0, "PBEsol": -16.0, "RPBE": -13.6}, "400 °C": {"r²SCAN": -3.1, "PBEsol": -3.1, "RPBE": -1.8}}, "the highest energy over the end, for the jump back, eV": {"r²SCAN": 1.98, "PBEsol": 1.96, "RPBE": 1.81}}, "along the path, in r²SCAN": {"the atom's progress along the jump at each image, Å": [0.04, 0.26, 0.51, 0.8, 1.1, 1.4, 1.72, 2.03, 2.33, 2.57, 2.77], "energy at each image, eV": [0.0, 0.21, 0.78, 1.42, 1.91, 2.17, 2.0, 1.46, 0.75, 0.33, 0.19], "K in each stretch between images, µΩ·cm": [501, 326, 327, 38, -204, -291, -406, -349, -109, 117], "its nearest atoms in r²SCAN, Å": {"at the start": ["2 Si at 2.48", "1 Si at 2.50", "2 Ru at 2.69", "1 Ru at 2.74", "2 Si at 2.74", "2 Ru at 2.76", "1 Ru at 2.82", "1 Ru at 2.83"], "at the top": ["2 Ru at 2.48", "2 Si at 2.48", "1 Ru at 2.50", "1 Si at 2.50", "1 Ru at 2.92"]}, "the whole defect's resistivity, µΩ·cm per at.%": {"by our script, with Ziman's formula, along the jump": {"at the start": 49.1, "at the middle image": 92.7}, "at the start, as a mean over directions": {"by that formula": 46.1, "by the program's own solver, in r²SCAN": 47.3}}}, "series": ["The electrons' wind on the host atoms in conductors for wiring"], "structures, in r²SCAN": {"crystal": {"primitive vectors, Å": [[0.0, -4.0064, 0.0], [-5.2671, 0.0, 0.0], [0.0, 0.0, -7.3918]], "atoms, Å": ["Si -1.0578 -3.0048 -4.4179", "Si -4.2093 -1.0016 -2.9739", "Si -3.6914 -3.0048 -6.6698", "Si -1.5757 -1.0016 -0.722", "Ru -5.1935 -1.0016 -5.2637", "Ru -0.0736 -3.0048 -2.128", "Ru -2.56 -1.0016 -5.8239", "Ru -2.7072 -3.0048 -1.5679", "Ru -3.512 -3.0048 -4.1815", "Ru -1.7552 -1.0016 -3.2103", "Ru -0.8784 -3.0048 -6.9062", "Ru -4.3887 -1.0016 -0.4856"], "supercell, in primitive vectors": [[-2, 0, -1], [2, 0, -1], [0, -2, 1]]}, "the jump's two sites, Å": [[-5.1935, -1.0016, -5.2637], [-4.3887, -1.0016, -7.8774]], "the atom and its nearest at the start, from its first site": ["Ru 0 0 -0.047", "Si -1.108 -2.025 0.87", "Si -1.108 2.024 0.87", "Si 0.953 0 2.265", "Ru 2.603 0.001 -0.733", "Ru -2.631 0.001 -0.614", "Ru -1.813 0 2.001", "Si 1.37 -1.937 -1.422", "Si 1.368 1.939 -1.421", "Ru -1.018 -2.025 -1.619", "Ru -1.02 2.024 -1.619", "Ru 1.667 -1.996 1.056", "Ru 1.666 1.996 1.056", "Si -1.451 0 -2.898", "Ru -0.149 -1.997 3.142", "Ru -0.149 1.998 3.143", "Ru 3.411 0 1.974", "Ru -0.009 -4.021 0", "Ru -0.01 4.021 0", "Ru -3.556 -2.01 1.072", "Ru -3.557 2.01 1.071"], "the atom and its nearest at the top, from its first site": ["Ru 0.294 0 -1.431", "Si 1.6 -2.109 -1.464", "Si 1.6 2.11 -1.463", "Ru -0.977 2.126 -1.602", "Ru -0.978 -2.127 -1.602", "Ru 2.65 0.002 -0.609", "Si -1.725 -0.001 -2.899", "Ru -2.483 0 -0.537", "Si -1.129 -1.977 0.852", "Si -1.129 1.976 0.852", "Ru -0.152 -1.894 -4.179", "Ru -0.153 1.897 -4.181", "Ru 1.619 -1.98 1.033", "Ru 1.619 1.981 1.034", "Si 1.028 0 -5.064", "Ru 2.477 1.97 -3.704", "Ru 2.477 -1.974 -3.705", "Si 3.754 -0.001 -2.913", "Si 1.003 0 2.324", "Ru -1.862 0 2.056"]}, "run_times": ["r²SCAN relaxation of the perfect crystal (12 atoms): 53 s on 8 vCPUs (AMD EPYC).", "r²SCAN relaxations and nudged elastic band in the DFT code, in which at least one calculation stopped for want of memory (95 atoms): 5,414 s on 16 vCPUs (AMD EPYC).", "r²SCAN relaxations and nudged elastic band in the DFT code (95 atoms): 195 s on one H100.", "r²SCAN single points along a jump, with their models in local orbitals, in the DFT code (95 atoms): 2,327 s on 32 vCPUs (AMD EPYC).", "PBEsol stresses of the perfect crystal, for its volume, in the DFT code (12 atoms): 91 s on 8 vCPUs (AMD EPYC).", "PBEsol single points along a jump, with their models in local orbitals, in the DFT code (95 atoms): 4,043 s on 32 vCPUs (AMD EPYC 9755).", "RPBE stresses of the perfect crystal, for its volume, in the DFT code (12 atoms): 91 s on 8 vCPUs (AMD EPYC).", "RPBE single points along a jump, with their models in local orbitals, in the DFT code (95 atoms): 3,920 s on 32 vCPUs (AMD EPYC 9755).", "LAK stresses of the perfect crystal, for its volume, in the DFT code (12 atoms): 105 s on 8 vCPUs (AMD EPYC).", "LAK single points along a jump, with their models in local orbitals, in the DFT code (95 atoms): 7,311 s on 32 vCPUs (Intel Xeon).", "r²SCAN residual resistivity in the DFT code (95 atoms): 264 s on 16 vCPUs (AMD EPYC 9R45)."]}